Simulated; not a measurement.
{"formula": "Sc2RuIn", "space_group": "P4/mmm", "property": "surface energy and work function", "of": {"face": "(1 0 0)", "terminations": ["2 Sc, with RuIn at 1.65 Å beneath it as cut", "RuIn, with 2 Sc at 1.65 Å beneath it as cut"]}, "method": {"name": "r²SCAN on a slab", "program": "dft", "known_error": "In our r²SCAN tests, work functions were 0.2 eV too low on average and up to 0.7 (37 faces of 16 crystals), and five elements' mean surface energies within 21% of measurement; compounds' are untested."}, "notes": ["The surface stress is rough: in our test on one face of a metal, it went from 0.8 to 1.9 N/m with the mesh and the thickness.", "The cut breaks 17.1 Sc–In (3.10 Å), 17.1 Sc–Ru (2.78 Å), 8.5 Sc–Sc (3.30 Å) and 4.3 In–In (3.30 Å) bonds per nm², for the two new faces together.", "The slab's two sides differ, so its energy and stress are their means, and any pair of numbers is in the order of the terminations.", "The slab is bare and stoichiometric. A learned potential (PET-OMat) chose its cut and starting positions, from which r²SCAN relaxed it, with its middle held. A reconstruction may have been missed, and no other thickness was tried."], "structure": {"cell": {"a": 3.297, "c": 7.112}, "sites": [["Sc", "2g", 0, 0, 0.2118], ["Ru", "1c", 0.5, 0.5, 0], ["In", "1d", 0.5, 0.5, 0.5]], "relaxed_in": "r²SCAN", "starting_structure": "a measured one from the Crystallography Open Database", "slab": {"atoms": 20, "thickness_A": 16.5, "surface_cell": {"a": 3.3, "b": 7.11, "gamma": 90.0}}}, "values": {"mean_surface_energy_J_per_m2": 1.86, "work_function_eV": [3.04, 3.96], "mean_tensile_surface_stress_averaged_over_directions_N_per_m": 0.9, "outer_atoms_move_out_from_slab_middle_A": [{"Sc": -0.11}, {"Ru": -0.34, "In": 0.05}]}, "ground_state": {"method": "r²SCAN", "program": "dft", "energy_above_hull_meV_per_atom": 0, "magnetic_order": "none"}, "notes_on_the_results": {"notes": ["Another cut of this face gives 1.88 J/m²."]}, "run_times": {"this_property": ["The learned potential PET-OMat, first guess at the structure, which DFT may not use (4 atoms): 11 s on 4 vCPUs (AMD EPYC).", "The learned potential PET-OMat, screening and relaxations of candidate slabs, 3 runs (at most 112 atoms): from 24 s (1 face) to 89 s (14 faces) on 16 vCPUs, summing to 2.4 min.", "r²SCAN relaxation in a fixed cell (8 atoms, 121 k-points, cell with vacuum, 4 steps): 23 s on 4 vCPUs (AMD EPYC).", "r²SCAN relaxation in a fixed cell, 5 runs (cell with vacuum): from 31 s (20 atoms, 66 k-points, 4 steps) to 85 s (40 atoms, 33 k-points, 7 steps) on 16 vCPUs (AMD EPYC), summing to 4.9 min.", "r²SCAN single point, 6 runs: from 12 s (4 atoms, 2,890 k-points) to 50 s (8 atoms, 1,496 k-points) on 4 vCPUs (AMD EPYC), summing to 2.9 min.", "r²SCAN single point, 6 runs: from 15 s (8 atoms, 1,386 k-points) to 70 s (40 atoms, 68 k-points, cell with vacuum) on 16 vCPUs (AMD EPYC), summing to 4.6 min.", "Together these used 3.4 vCPU-hours.", "These runs were for 6 cuts of its faces together."]}}